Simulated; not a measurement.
{"material": "amorphous Lu₀.₈Sc₀.₂O₁.₅ on GaN", "family": "amorphous insulators on GaN and silicon carbide", "design": {"channel": "GaN", "host": "Lu", "guest": "Sc", "share": 0.2, "nitrogen": 0}, "what": "one periodic stack of amorphous Lu₀.₈Sc₀.₂O₁.₅ and GaN(0001), with two interfaces", "formula": "Ga120Lu32Sc8H18N120O69", "method": "Quenched from the melt with the learned potential PET-MAD, and partly relaxed in r²SCAN with the channel's inner planes held. The barriers use this stack's line-up, HSE06 edges for the channel, and dielectric-dependent PBE0 edges for the vibrating glass. The channel is two mirrored halves, whose backs are capped with hydrogen and face each other across a gap.", "check_against_measurements": {"summary": "Barriers for holes were compared with 18 photoemission values from three groups, mostly of simple oxides on GaN. A change of insulator within one group's values was 0.63 eV off, against 1.03 eV for predicting no change, but among the metal oxides alone it was hardly better than predicting no change. Barriers for electrons failed the same check (1.6 eV off, no better than no change), and oxynitrides, the interface's own dipole and the other properties are unchecked.", "properties": {"barrier for holes": {"bar": "missed, with an error in a change of 0.63 eV, where 0.5 was allowed and predicting no change gives 1.03", "least_change_taken_as_resolved": "0.65 eV"}}, "failed": {"barrier for electrons": "an error in a change of 1.63 eV, against a bar of 0.50 and 1.60 for predicting no change"}}, "known_limit": "Against 12 measured cases on GaN and SiC, ten of this method's conduction edges were within about 0.8 eV, as often high as low. MgO's was about 3 eV too low, and that of an oxide of Al and Ti 1.5 eV too high. So a change in the barrier for electrons between insulators was no better than predicting none.", "caveats": ["By our own rule, a cell is partly crystallised if its cations' strongest Bragg peak is over half a perfect crystal's. Glassy ones have 0.15 to 0.4 of it, and some lie between.", "The hybrid's gaps of these glasses can miss those of real films by about 2 eV either way. Silica's is 9.9 eV against a measured 8.9 (Afanas'ev and Stesmans, 2000), and MgO's barriers on GaN are 2.3 eV for holes and 0.1 for electrons, against a measured 1.2 and 2.8 (Supardan and colleagues, 2019)."], "quench_ps": 13.8, "partly_crystallised": false, "strongest_bragg_peak_of_the_cations": 0.339, "barriers_ev": {"electrons": 1.286, "holes": 1.32}, "r2scan_gap_at_one_k_point_ev": 2.022, "largest_force_left_ev_angstrom": 0.076, "structure_from_learned_potential": {"lattice_angstrom": [[9.567, 5.524, 0.0], [-9.567, 5.524, 0.0], [0.0, 0.0, 44.851]], "sites_fractional": [["Ga", 0.9997, 0.5066, 0.6246], ["Ga", 0.1717, 0.8349, 0.6272], ["Ga", 0.0068, 0.0014, 0.6275], ["Ga", 0.1635, 0.3381, 0.6252], ["Ga", 0.3346, 0.6662, 0.6271], ["Ga", 0.336, 0.1683, 0.625], ["Ga", 0.4989, 0.4973, 0.6255], ["Ga", 0.6665, 0.8296, 0.627], ["Ga", 0.5035, 0.0015, 0.6255], ["Ga", 0.6726, 0.3398, 0.6219], ["Ga", 0.8369, 0.6696, 0.6253], ["Ga", 0.834, 0.1668, 0.6175], ["N", 0.1713, 0.6694, 0.6115], ["N", 0.3371, 0.0028, 0.6113], ["N", 0.1683, 0.171, 0.6123], ["N", 0.3328, 0.5009, 0.6112], ["N", 0.5022, 0.8335, 0.6122], ["N", 0.5009, 0.3333, 0.6105], ["N", 0.6663, 0.6647, 0.6113], ["N", 0.8361, 0.9989, 0.6127], ["N", 0.6679, 0.1676, 0.6099], ["N", 0.8365, 0.5056, 0.6091], ["N", 0.0058, 0.8366, 0.6116], ["N", 0.9983, 0.3367, 0.6104], ["Ga", 0.1682, 0.668, 0.568], ["Ga", 0.3332, 0.9999, 0.5679], ["Ga", 0.1668, 0.167, 0.5681], ["Ga", 0.3337, 0.5009, 0.5678], ["Ga", 0.5, 0.8327, 0.5683], ["Ga", 0.4993, 0.3335, 0.5672], ["Ga", 0.6666, 0.6659, 0.5679], ["Ga", 0.8337, 0.9973, 0.5674], ["Ga", 0.6649, 0.1662, 0.5662], ["Ga", 0.8343, 0.5016, 0.5666], ["Ga", 0.0013, 0.8335, 0.5681], ["Ga", 0.0017, 0.3357, 0.5665], ["N", 0.0, 0.5, 0.5534], ["N", 0.1667, 0.8333, 0.5534], ["N", 0.0, 0.0, 0.5534], ["N", 0.1667, 0.3333, 0.5534], ["N", 0.3333, 0.6667, 0.5534], ["N", 0.3333, 0.1667, 0.5534], ["N", 0.5, 0.5, 0.5534], ["N", 0.6667, 0.8333, 0.5534], ["N", 0.5, 0.0, 0.5534], ["N", 0.6667, 0.3333, 0.5534], ["N", 0.8333, 0.6667, 0.5534], ["N", 0.8333, 0.1667, 0.5534], ["Ga", 0.0, 0.5, 0.5098], ["Ga", 0.1667, 0.8333, 0.5098], ["Ga", 0.0, 0.0, 0.5098], ["Ga", 0.1667, 0.3333, 0.5098], ["Ga", 0.3333, 0.6667, 0.5098], ["Ga", 0.3333, 0.1667, 0.5098], ["Ga", 0.5, 0.5, 0.5098], ["Ga", 0.6667, 0.8333, 0.5098], ["Ga", 0.5, 0.0, 0.5098], ["Ga", 0.6667, 0.3333, 0.5098], ["Ga", 0.8333, 0.6667, 0.5098], ["Ga", 0.8333, 0.1667, 0.5098], ["N", 0.1667, 0.6667, 0.4955], ["N", 0.3333, 1.0, 0.4955], ["N", 0.1667, 0.1667, 0.4955], ["N", 0.3333, 0.5, 0.4955], ["N", 0.5, 0.8333, 0.4955], ["N", 0.5, 0.3333, 0.4955], ["N", 0.6667, 0.6667, 0.4955], ["N", 0.8333, 1.0, 0.4955], ["N", 0.6667, 0.1667, 0.4955], ["N", 0.8333, 0.5, 0.4955], ["N", 0.0, 0.8333, 0.4955], ["N", 1.0, 0.3333, 0.4955], ["Ga", 0.1667, 0.6667, 0.4518], ["Ga", 0.3333, 1.0, 0.4518], ["Ga", 0.1667, 0.1667, 0.4518], ["Ga", 0.3333, 0.5, 0.4518], ["Ga", 0.5, 0.8333, 0.4518], ["Ga", 0.5, 0.3333, 0.4518], ["Ga", 0.6667, 0.6667, 0.4518], ["Ga", 0.8333, 1.0, 0.4518], ["Ga", 0.6667, 0.1667, 0.4518], ["Ga", 0.8333, 0.5, 0.4518], ["Ga", 0.0, 0.8333, 0.4518], ["Ga", 1.0, 0.3333, 0.4518], ["N", 0.0, 0.5, 0.4376], ["N", 0.1667, 0.8333, 0.4376], ["N", 0.0, 0.0, 0.4376], ["N", 0.1667, 0.3333, 0.4376], ["N", 0.3333, 0.6667, 0.4376], ["N", 0.3333, 0.1667, 0.4376], ["N", 0.5, 0.5, 0.4376], ["N", 0.6667, 0.8333, 0.4376], ["N", 0.5, 0.0, 0.4376], ["N", 0.6667, 0.3333, 0.4376], ["N", 0.8333, 0.6667, 0.4376], ["N", 0.8333, 0.1667, 0.4376], ["Ga", 0.0, 0.5, 0.3939], ["Ga", 0.1667, 0.8333, 0.3939], ["Ga", 0.0, 0.0, 0.3939], ["Ga", 0.1667, 0.3333, 0.3939], ["Ga", 0.3333, 0.6667, 0.3939], ["Ga", 0.3333, 0.1667, 0.3939], ["Ga", 0.5, 0.5, 0.3939], ["Ga", 0.6667, 0.8333, 0.3939], ["Ga", 0.5, 0.0, 0.3939], ["Ga", 0.6667, 0.3333, 0.3939], ["Ga", 0.8333, 0.6667, 0.3939], ["Ga", 0.8333, 0.1667, 0.3939], ["N", 0.1667, 0.6667, 0.3797], ["N", 0.3333, 1.0, 0.3797], ["N", 0.1667, 0.1667, 0.3797], ["N", 0.3333, 0.5, 0.3797], ["N", 0.5, 0.8333, 0.3797], ["N", 0.5, 0.3333, 0.3797], ["N", 0.6667, 0.6667, 0.3797], ["N", 0.8333, 1.0, 0.3797], ["N", 0.6667, 0.1667, 0.3797], ["N", 0.8333, 0.5, 0.3797], ["N", 0.0, 0.8333, 0.3797], ["N", 1.0, 0.3333, 0.3797], ["H", 0.3333, 1.0, 0.3569], ["H", 0.1667, 0.1667, 0.3569], ["H", 0.3333, 0.5, 0.3569], ["H", 0.5, 0.8333, 0.3569], ["H", 0.6667, 0.6667, 0.3569], ["H", 0.6667, 0.1667, 0.3569], ["H", 0.8333, 0.5, 0.3569], ["H", 0.0, 0.8333, 0.3569], ["H", 1.0, 0.3333, 0.3569], ["Ga", 0.9956, 0.4961, 0.0004], ["Ga", 0.1644, 0.832, 0.9988], ["Ga", 0.9984, 0.9975, 0.0012], ["Ga", 0.1706, 0.3385, 0.999], ["Ga", 0.3361, 0.6681, 0.0002], ["Ga", 0.3288, 0.1639, 0.9996], ["Ga", 0.4977, 0.4995, 0.0014], ["Ga", 0.6654, 0.8375, 0.9997], ["Ga", 0.4965, 0.998, 0.9988], ["Ga", 0.664, 0.3324, 0.0006], ["Ga", 0.833, 0.6664, 0.9996], ["Ga", 0.8317, 0.1671, 0.0013], ["N", 0.165, 0.6655, 0.0134], ["N", 0.3306, 0.9974, 0.0136], ["N", 0.1653, 0.1674, 0.0142], ["N", 0.3336, 0.5021, 0.015], ["N", 0.4995, 0.836, 0.0146], ["N", 0.4971, 0.3308, 0.0144], ["N", 0.6673, 0.6693, 0.0138], ["N", 0.8323, 0.0003, 0.0147], ["N", 0.6629, 0.1651, 0.014], ["N", 0.8297, 0.4991, 0.0143], ["N", 0.9991, 0.8308, 0.0143], ["N", 0.9999, 0.333, 0.0146], ["Ga", 0.1667, 0.6668, 0.0573], ["Ga", 0.3331, 0.9995, 0.0574], ["Ga", 0.1669, 0.1673, 0.0576], ["Ga", 0.333, 0.5002, 0.0581], ["Ga", 0.5001, 0.8339, 0.0579], ["Ga", 0.4995, 0.3327, 0.0579], ["Ga", 0.6672, 0.6674, 0.0576], ["Ga", 0.8331, 0.9998, 0.0581], ["Ga", 0.6658, 0.1661, 0.0578], ["Ga", 0.833, 0.5001, 0.0579], ["Ga", 0.0002, 0.8328, 0.0579], ["Ga", 0.0006, 0.3334, 0.0579], ["N", 0.0, 0.5, 0.0722], ["N", 0.1667, 0.8333, 0.0722], ["N", 0.0, 0.0, 0.0722], ["N", 0.1667, 0.3333, 0.0722], ["N", 0.3333, 0.6667, 0.0722], ["N", 0.3333, 0.1667, 0.0722], ["N", 0.5, 0.5, 0.0722], ["N", 0.6667, 0.8333, 0.0722], ["N", 0.5, 0.0, 0.0722], ["N", 0.6667, 0.3333, 0.0722], ["N", 0.8333, 0.6667, 0.0722], ["N", 0.8333, 0.1667, 0.0722], ["Ga", 0.0, 0.5, 0.1158], ["Ga", 0.1667, 0.8333, 0.1158], ["Ga", 0.0, 0.0, 0.1158], ["Ga", 0.1667, 0.3333, 0.1158], ["Ga", 0.3333, 0.6667, 0.1158], ["Ga", 0.3333, 0.1667, 0.1158], ["Ga", 0.5, 0.5, 0.1158], ["Ga", 0.6667, 0.8333, 0.1158], ["Ga", 0.5, 0.0, 0.1158], ["Ga", 0.6667, 0.3333, 0.1158], ["Ga", 0.8333, 0.6667, 0.1158], ["Ga", 0.8333, 0.1667, 0.1158], ["N", 0.1667, 0.6667, 0.1301], ["N", 0.3333, 1.0, 0.1301], ["N", 0.1667, 0.1667, 0.1301], ["N", 0.3333, 0.5, 0.1301], ["N", 0.5, 0.8333, 0.1301], ["N", 0.5, 0.3333, 0.1301], ["N", 0.6667, 0.6667, 0.1301], ["N", 0.8333, 1.0, 0.1301], ["N", 0.6667, 0.1667, 0.1301], ["N", 0.8333, 0.5, 0.1301], ["N", 0.0, 0.8333, 0.1301], ["N", 1.0, 0.3333, 0.1301], ["Ga", 0.1667, 0.6667, 0.1737], ["Ga", 0.3333, 1.0, 0.1737], ["Ga", 0.1667, 0.1667, 0.1737], ["Ga", 0.3333, 0.5, 0.1737], ["Ga", 0.5, 0.8333, 0.1737], ["Ga", 0.5, 0.3333, 0.1737], ["Ga", 0.6667, 0.6667, 0.1737], ["Ga", 0.8333, 1.0, 0.1737], ["Ga", 0.6667, 0.1667, 0.1737], ["Ga", 0.8333, 0.5, 0.1737], ["Ga", 0.0, 0.8333, 0.1737], ["Ga", 1.0, 0.3333, 0.1737], ["N", 0.0, 0.5, 0.188], ["N", 0.1667, 0.8333, 0.188], ["N", 0.0, 0.0, 0.188], ["N", 0.1667, 0.3333, 0.188], ["N", 0.3333, 0.6667, 0.188], ["N", 0.3333, 0.1667, 0.188], ["N", 0.5, 0.5, 0.188], ["N", 0.6667, 0.8333, 0.188], ["N", 0.5, 0.0, 0.188], ["N", 0.6667, 0.3333, 0.188], ["N", 0.8333, 0.6667, 0.188], ["N", 0.8333, 0.1667, 0.188], ["Ga", 0.0, 0.5, 0.2316], ["Ga", 0.1667, 0.8333, 0.2316], ["Ga", 0.0, 0.0, 0.2316], ["Ga", 0.1667, 0.3333, 0.2316], ["Ga", 0.3333, 0.6667, 0.2316], ["Ga", 0.3333, 0.1667, 0.2316], ["Ga", 0.5, 0.5, 0.2316], ["Ga", 0.6667, 0.8333, 0.2316], ["Ga", 0.5, 0.0, 0.2316], ["Ga", 0.6667, 0.3333, 0.2316], ["Ga", 0.8333, 0.6667, 0.2316], ["Ga", 0.8333, 0.1667, 0.2316], ["N", 0.1667, 0.6667, 0.2459], ["N", 0.3333, 1.0, 0.2459], ["N", 0.1667, 0.1667, 0.2459], ["N", 0.3333, 0.5, 0.2459], ["N", 0.5, 0.8333, 0.2459], ["N", 0.5, 0.3333, 0.2459], ["N", 0.6667, 0.6667, 0.2459], ["N", 0.8333, 1.0, 0.2459], ["N", 0.6667, 0.1667, 0.2459], ["N", 0.8333, 0.5, 0.2459], ["N", 0.0, 0.8333, 0.2459], ["N", 1.0, 0.3333, 0.2459], ["H", 0.3333, 1.0, 0.2686], ["H", 0.1667, 0.1667, 0.2686], ["H", 0.3333, 0.5, 0.2686], ["H", 0.5, 0.8333, 0.2686], ["H", 0.6667, 0.6667, 0.2686], ["H", 0.6667, 0.1667, 0.2686], ["H", 0.8333, 0.5, 0.2686], ["H", 0.0, 0.8333, 0.2686], ["H", 1.0, 0.3333, 0.2686], ["O", 0.1393, 0.3479, 0.6661], ["Lu", 0.5299, 0.1922, 0.6881], ["O", 0.6301, 0.3688, 0.7844], ["Lu", 0.2819, 0.3172, 0.6887], ["O", 0.8235, 0.9641, 0.7265], ["Lu", 0.0958, 0.7565, 0.7598], ["O", 0.8883, 0.336, 0.7941], ["O", 0.3522, 0.5028, 0.7868], ["O", 0.8293, 0.1666, 0.9597], ["O", 0.3089, 0.816, 0.905], ["O", 0.3841, 0.0344, 0.7188], ["O", 0.6629, 0.1152, 0.7603], ["Lu", 0.5206, 0.6452, 0.6943], ["O", 0.6628, 0.3622, 0.846], ["O", 0.9938, 0.5207, 0.6647], ["O", 0.3493, 0.6725, 0.84], ["Lu", 0.9846, 0.3411, 0.8764], ["Lu", 0.1815, 0.9922, 0.6962], ["O", 0.8038, 0.3134, 0.903], ["O", 0.3147, 0.4775, 0.7224], ["O", 0.8495, 0.6728, 0.8362], ["Sc", 0.6939, 0.552, 0.7591], ["O", 0.0216, 0.8954, 0.7847], ["O", 0.5024, 0.8064, 0.7844], ["O", 0.0134, 0.5028, 0.843], ["Sc", 0.5219, 0.6703, 0.8136], ["O", 0.6557, 0.5028, 0.9082], ["O", 0.0904, 0.2546, 0.7763], ["Lu", 0.1415, 0.6969, 0.8699], ["O", 0.3449, 0.6842, 0.9593], ["O", 0.1585, 0.0185, 0.9031], ["O", 0.9335, 0.4215, 0.7206], ["O", 0.8816, 0.5724, 0.7666], ["Sc", 0.8536, 0.838, 0.8137], ["Lu", 0.4816, 0.338, 0.8231], ["Sc", 0.2738, 0.3249, 0.7609], ["O", 0.499, 0.0018, 0.9564], ["O", 0.6509, 0.8366, 0.9588], ["Sc", 0.6639, 0.9286, 0.7522], ["O", 0.3006, 0.9401, 0.7794], ["Lu", 0.8483, 0.8308, 0.6945], ["Sc", 0.6751, 0.1606, 0.9353], ["O", 0.846, 0.6717, 0.6657], ["O", 0.1823, 0.6367, 0.7854], ["O", 0.1609, 0.5284, 0.8964], ["O", 0.2083, 0.6968, 0.7245], ["Lu", 0.6967, 0.636, 0.8697], ["O", 0.6915, 0.8135, 0.8422], ["Lu", 0.4954, 0.8299, 0.9279], ["Lu", 0.7944, 0.9767, 0.8766], ["Lu", 0.3725, 0.8539, 0.8145], ["O", 0.6708, 0.8079, 0.6673], ["O", 0.6628, 0.3266, 0.958], ["Sc", 0.1404, 0.1372, 0.8699], ["O", 0.3426, 0.2111, 0.7842], ["O", 0.813, 0.813, 0.9013], ["O", 0.0074, 0.0001, 0.8414], ["Lu", 0.7529, 0.1208, 0.8067], ["O", 0.5061, 0.1701, 0.9074], ["O", 0.4993, 0.5195, 0.8446], ["O", 0.3347, 0.1583, 0.9586], ["O", 0.3386, 0.6622, 0.669], ["Lu", 0.6534, 0.6697, 0.9374], ["O", 0.3433, 0.1757, 0.6675], ["O", 0.5034, 0.7964, 0.7236], ["O", 0.313, 0.1785, 0.8467], ["O", 0.5272, 0.0208, 0.6663], ["Lu", 0.4693, 0.135, 0.7617], ["O", 0.9912, 0.9906, 0.9601], ["Lu", 0.8379, 0.4886, 0.8178], ["O", 0.5162, 0.6704, 0.9015], ["O", 0.6868, 0.6259, 0.7181], ["Lu", 0.1237, 0.436, 0.8084], ["Lu", 0.9967, 0.0383, 0.7554], ["O", 0.1642, 0.3479, 0.8511], ["Lu", 0.1643, 0.6419, 0.9371], ["O", 0.1976, 0.1729, 0.7258], ["Lu", 0.3739, 0.8484, 0.6939], ["Lu", 0.3395, 0.5393, 0.8735], ["Lu", 0.9932, 0.8467, 0.9285], ["Lu", 0.819, 0.5002, 0.6919], ["O", 0.0219, 0.8559, 0.7252], ["O", 0.1592, 0.8302, 0.9567], ["O", 0.6426, 0.3311, 0.725], ["Lu", 0.4934, 0.3294, 0.9355], ["O", 0.6879, 0.3473, 0.6623], ["O", 0.0214, 0.9945, 0.6682], ["O", 0.649, 0.0141, 0.9014], ["O", 0.6769, 0.6759, 0.7878], ["Sc", 0.8038, 0.3459, 0.7539], ["Lu", 0.8326, 0.4939, 0.9291], ["Lu", 0.1967, 0.0137, 0.8144], ["O", 0.815, 0.9838, 0.7864], ["O", 0.1713, 0.3438, 0.9585], ["Lu", 0.0074, 0.1704, 0.9421], ["O", 0.9892, 0.1567, 0.8953], ["O", 0.8137, 0.1631, 0.8516], ["Lu", 0.3399, 0.6526, 0.7552], ["O", 0.5468, 0.0573, 0.8256], ["O", 0.2089, 0.8571, 0.8383], ["O", 0.2111, 0.8549, 0.6674], ["O", 0.4665, 0.4711, 0.6662], ["Lu", 0.1249, 0.5057, 0.6955], ["O", 0.9825, 0.4971, 0.9595], ["Lu", 0.6261, 0.175, 0.8688], ["O", 0.0009, 0.6683, 0.9055], ["O", 0.8336, 0.6681, 0.9574], ["O", 0.5035, 0.4937, 0.9607], ["Lu", 0.3202, 0.0007, 0.9276]]}, "structure_after_r2scan": {"lattice_angstrom": [[9.567, 5.524, 0.0], [-9.567, 5.524, 0.0], [0.0, 0.0, 44.851]], "sites_fractional": [["Ga", 1.0, 0.507, 0.6246], ["Ga", 0.1716, 0.8351, 0.6276], ["Ga", 0.0067, 0.0013, 0.6279], ["Ga", 0.1631, 0.3382, 0.6254], ["Ga", 0.3344, 0.6665, 0.6273], ["Ga", 0.3361, 0.1684, 0.6254], ["Ga", 0.4982, 0.497, 0.6258], ["Ga", 0.6658, 0.8294, 0.6274], ["Ga", 0.5034, 0.0022, 0.626], ["Ga", 0.6729, 0.3397, 0.6223], ["Ga", 0.8363, 0.6694, 0.6255], ["Ga", 0.8341, 0.1672, 0.6182], ["N", 0.1714, 0.67, 0.6115], ["N", 0.337, 0.0031, 0.6115], ["N", 0.1685, 0.1713, 0.6124], ["N", 0.3327, 0.5011, 0.6113], ["N", 0.5021, 0.8342, 0.6124], ["N", 0.5012, 0.3333, 0.6107], ["N", 0.6657, 0.6645, 0.6115], ["N", 0.836, 0.999, 0.6128], ["N", 0.6681, 0.1678, 0.6101], ["N", 0.8365, 0.5056, 0.6093], ["N", 0.0056, 0.8366, 0.6118], ["N", 0.9982, 0.337, 0.6105], ["Ga", 0.1683, 0.6683, 0.5682], ["Ga", 0.3333, 1.0, 0.5681], ["Ga", 0.1669, 0.1671, 0.5684], ["Ga", 0.3338, 0.501, 0.568], ["Ga", 0.4999, 0.8329, 0.5685], ["Ga", 0.4993, 0.3335, 0.5675], ["Ga", 0.6665, 0.6658, 0.5682], ["Ga", 0.8337, 0.9973, 0.5677], ["Ga", 0.6649, 0.1662, 0.5665], ["Ga", 0.8343, 0.5018, 0.5668], ["Ga", 0.0013, 0.8334, 0.5684], ["Ga", 0.0015, 0.3357, 0.5667], ["N", 0.0, 0.5, 0.5534], ["N", 0.1667, 0.8333, 0.5534], ["N", 0.0, 0.0, 0.5534], ["N", 0.1667, 0.3333, 0.5534], ["N", 0.3333, 0.6667, 0.5534], ["N", 0.3333, 0.1667, 0.5534], ["N", 0.5, 0.5, 0.5534], ["N", 0.6667, 0.8333, 0.5534], ["N", 0.5, 0.0, 0.5534], ["N", 0.6667, 0.3333, 0.5534], ["N", 0.8333, 0.6667, 0.5534], ["N", 0.8333, 0.1667, 0.5534], ["Ga", 0.0, 0.5, 0.5098], ["Ga", 0.1667, 0.8333, 0.5098], ["Ga", 0.0, 0.0, 0.5098], ["Ga", 0.1667, 0.3333, 0.5098], ["Ga", 0.3333, 0.6667, 0.5098], ["Ga", 0.3333, 0.1667, 0.5098], ["Ga", 0.5, 0.5, 0.5098], ["Ga", 0.6667, 0.8333, 0.5098], ["Ga", 0.5, 0.0, 0.5098], ["Ga", 0.6667, 0.3333, 0.5098], ["Ga", 0.8333, 0.6667, 0.5098], ["Ga", 0.8333, 0.1667, 0.5098], ["N", 0.1667, 0.6667, 0.4955], ["N", 0.3333, 1.0, 0.4955], ["N", 0.1667, 0.1667, 0.4955], ["N", 0.3333, 0.5, 0.4955], ["N", 0.5, 0.8333, 0.4955], ["N", 0.5, 0.3333, 0.4955], ["N", 0.6667, 0.6667, 0.4955], ["N", 0.8333, 1.0, 0.4955], ["N", 0.6667, 0.1667, 0.4955], ["N", 0.8333, 0.5, 0.4955], ["N", 0.0, 0.8333, 0.4955], ["N", 1.0, 0.3333, 0.4955], ["Ga", 0.1667, 0.6667, 0.4518], ["Ga", 0.3333, 1.0, 0.4518], ["Ga", 0.1667, 0.1667, 0.4518], ["Ga", 0.3333, 0.5, 0.4518], ["Ga", 0.5, 0.8333, 0.4518], ["Ga", 0.5, 0.3333, 0.4518], ["Ga", 0.6667, 0.6667, 0.4518], ["Ga", 0.8333, 1.0, 0.4518], ["Ga", 0.6667, 0.1667, 0.4518], ["Ga", 0.8333, 0.5, 0.4518], ["Ga", 0.0, 0.8333, 0.4518], ["Ga", 1.0, 0.3333, 0.4518], ["N", 0.0, 0.5, 0.4376], ["N", 0.1667, 0.8333, 0.4376], ["N", 0.0, 0.0, 0.4376], ["N", 0.1667, 0.3333, 0.4376], ["N", 0.3333, 0.6667, 0.4376], ["N", 0.3333, 0.1667, 0.4376], ["N", 0.5, 0.5, 0.4376], ["N", 0.6667, 0.8333, 0.4376], ["N", 0.5, 0.0, 0.4376], ["N", 0.6667, 0.3333, 0.4376], ["N", 0.8333, 0.6667, 0.4376], ["N", 0.8333, 0.1667, 0.4376], ["Ga", 0.0, 0.5, 0.3939], ["Ga", 0.1667, 0.8333, 0.3939], ["Ga", 0.0, 0.0, 0.3939], ["Ga", 0.1667, 0.3333, 0.3939], ["Ga", 0.3333, 0.6667, 0.3939], ["Ga", 0.3333, 0.1667, 0.3939], ["Ga", 0.5, 0.5, 0.3939], ["Ga", 0.6667, 0.8333, 0.3939], ["Ga", 0.5, 0.0, 0.3939], ["Ga", 0.6667, 0.3333, 0.3939], ["Ga", 0.8333, 0.6667, 0.3939], ["Ga", 0.8333, 0.1667, 0.3939], ["N", 0.1667, 0.6667, 0.3797], ["N", 0.3333, 1.0, 0.3797], ["N", 0.1667, 0.1667, 0.3797], ["N", 0.3333, 0.5, 0.3797], ["N", 0.5, 0.8333, 0.3797], ["N", 0.5, 0.3333, 0.3797], ["N", 0.6667, 0.6667, 0.3797], ["N", 0.8333, 1.0, 0.3797], ["N", 0.6667, 0.1667, 0.3797], ["N", 0.8333, 0.5, 0.3797], ["N", 0.0, 0.8333, 0.3797], ["N", 1.0, 0.3333, 0.3797], ["H", 0.3333, 1.0, 0.3569], ["H", 0.1667, 0.1667, 0.3569], ["H", 0.3333, 0.5, 0.3569], ["H", 0.5, 0.8333, 0.3569], ["H", 0.6667, 0.6667, 0.3569], ["H", 0.6667, 0.1667, 0.3569], ["H", 0.8333, 0.5, 0.3569], ["H", 0.0, 0.8333, 0.3569], ["H", 1.0, 0.3333, 0.3569], ["Ga", 0.9953, 0.4949, 0.0006], ["Ga", 0.1642, 0.8306, 0.9987], ["Ga", 0.998, 0.9954, 0.0014], ["Ga", 0.1691, 0.3359, 0.9993], ["Ga", 0.3357, 0.6668, 0.0004], ["Ga", 0.329, 0.1623, 0.9997], ["Ga", 0.4971, 0.4973, 0.0014], ["Ga", 0.6647, 0.8355, 0.9997], ["Ga", 0.4964, 0.9965, 0.9987], ["Ga", 0.6639, 0.3308, 0.0005], ["Ga", 0.8328, 0.665, 0.9995], ["Ga", 0.8316, 0.1656, 0.0014], ["N", 0.1647, 0.6643, 0.0136], ["N", 0.3306, 0.9959, 0.0137], ["N", 0.1651, 0.1654, 0.0143], ["N", 0.3331, 0.5003, 0.0149], ["N", 0.4994, 0.8348, 0.0147], ["N", 0.4973, 0.3292, 0.0145], ["N", 0.6669, 0.6675, 0.0138], ["N", 0.8319, 0.9987, 0.0147], ["N", 0.6629, 0.1638, 0.0139], ["N", 0.8293, 0.4977, 0.0143], ["N", 0.9991, 0.8292, 0.0144], ["N", 0.9993, 0.3317, 0.0147], ["Ga", 0.1666, 0.6668, 0.0573], ["Ga", 0.3331, 0.9993, 0.0573], ["Ga", 0.1669, 0.1671, 0.0576], ["Ga", 0.3329, 0.5, 0.058], ["Ga", 0.5001, 0.8339, 0.0578], ["Ga", 0.4995, 0.3325, 0.0578], ["Ga", 0.6671, 0.6673, 0.0575], ["Ga", 0.8329, 0.9996, 0.058], ["Ga", 0.6657, 0.1659, 0.0577], ["Ga", 0.8328, 0.4999, 0.0578], ["Ga", 0.0002, 0.8326, 0.0578], ["Ga", 0.0004, 0.3333, 0.0579], ["N", 0.0, 0.5, 0.0722], ["N", 0.1667, 0.8333, 0.0722], ["N", 0.0, 0.0, 0.0722], ["N", 0.1667, 0.3333, 0.0722], ["N", 0.3333, 0.6667, 0.0722], ["N", 0.3333, 0.1667, 0.0722], ["N", 0.5, 0.5, 0.0722], ["N", 0.6667, 0.8333, 0.0722], ["N", 0.5, 0.0, 0.0722], ["N", 0.6667, 0.3333, 0.0722], ["N", 0.8333, 0.6667, 0.0722], ["N", 0.8333, 0.1667, 0.0722], ["Ga", 0.0, 0.5, 0.1158], ["Ga", 0.1667, 0.8333, 0.1158], ["Ga", 0.0, 0.0, 0.1158], ["Ga", 0.1667, 0.3333, 0.1158], ["Ga", 0.3333, 0.6667, 0.1158], ["Ga", 0.3333, 0.1667, 0.1158], ["Ga", 0.5, 0.5, 0.1158], ["Ga", 0.6667, 0.8333, 0.1158], ["Ga", 0.5, 0.0, 0.1158], ["Ga", 0.6667, 0.3333, 0.1158], ["Ga", 0.8333, 0.6667, 0.1158], ["Ga", 0.8333, 0.1667, 0.1158], ["N", 0.1667, 0.6667, 0.1301], ["N", 0.3333, 1.0, 0.1301], ["N", 0.1667, 0.1667, 0.1301], ["N", 0.3333, 0.5, 0.1301], ["N", 0.5, 0.8333, 0.1301], ["N", 0.5, 0.3333, 0.1301], ["N", 0.6667, 0.6667, 0.1301], ["N", 0.8333, 1.0, 0.1301], ["N", 0.6667, 0.1667, 0.1301], ["N", 0.8333, 0.5, 0.1301], ["N", 0.0, 0.8333, 0.1301], ["N", 1.0, 0.3333, 0.1301], ["Ga", 0.1667, 0.6667, 0.1737], ["Ga", 0.3333, 1.0, 0.1737], ["Ga", 0.1667, 0.1667, 0.1737], ["Ga", 0.3333, 0.5, 0.1737], ["Ga", 0.5, 0.8333, 0.1737], ["Ga", 0.5, 0.3333, 0.1737], ["Ga", 0.6667, 0.6667, 0.1737], ["Ga", 0.8333, 1.0, 0.1737], ["Ga", 0.6667, 0.1667, 0.1737], ["Ga", 0.8333, 0.5, 0.1737], ["Ga", 0.0, 0.8333, 0.1737], ["Ga", 1.0, 0.3333, 0.1737], ["N", 0.0, 0.5, 0.188], ["N", 0.1667, 0.8333, 0.188], ["N", 0.0, 0.0, 0.188], ["N", 0.1667, 0.3333, 0.188], ["N", 0.3333, 0.6667, 0.188], ["N", 0.3333, 0.1667, 0.188], ["N", 0.5, 0.5, 0.188], ["N", 0.6667, 0.8333, 0.188], ["N", 0.5, 0.0, 0.188], ["N", 0.6667, 0.3333, 0.188], ["N", 0.8333, 0.6667, 0.188], ["N", 0.8333, 0.1667, 0.188], ["Ga", 0.0, 0.5, 0.2316], ["Ga", 0.1667, 0.8333, 0.2316], ["Ga", 0.0, 0.0, 0.2316], ["Ga", 0.1667, 0.3333, 0.2316], ["Ga", 0.3333, 0.6667, 0.2316], ["Ga", 0.3333, 0.1667, 0.2316], ["Ga", 0.5, 0.5, 0.2316], ["Ga", 0.6667, 0.8333, 0.2316], ["Ga", 0.5, 0.0, 0.2316], ["Ga", 0.6667, 0.3333, 0.2316], ["Ga", 0.8333, 0.6667, 0.2316], ["Ga", 0.8333, 0.1667, 0.2316], ["N", 0.1667, 0.6667, 0.2459], ["N", 0.3333, 1.0, 0.2459], ["N", 0.1667, 0.1667, 0.2459], ["N", 0.3333, 0.5, 0.2459], ["N", 0.5, 0.8333, 0.2459], ["N", 0.5, 0.3333, 0.2459], ["N", 0.6667, 0.6667, 0.2459], ["N", 0.8333, 1.0, 0.2459], ["N", 0.6667, 0.1667, 0.2459], ["N", 0.8333, 0.5, 0.2459], ["N", 0.0, 0.8333, 0.2459], ["N", 1.0, 0.3333, 0.2459], ["H", 0.3333, 1.0, 0.2686], ["H", 0.1667, 0.1667, 0.2686], ["H", 0.3333, 0.5, 0.2686], ["H", 0.5, 0.8333, 0.2686], ["H", 0.6667, 0.6667, 0.2686], ["H", 0.6667, 0.1667, 0.2686], ["H", 0.8333, 0.5, 0.2686], ["H", 0.0, 0.8333, 0.2686], ["H", 1.0, 0.3333, 0.2686], ["O", 0.1361, 0.3466, 0.6661], ["Lu", 0.529, 0.1948, 0.6889], ["O", 0.6292, 0.3565, 0.7845], ["Lu", 0.2775, 0.3152, 0.689], ["O", 0.8225, 0.9656, 0.7264], ["Lu", 0.0915, 0.751, 0.7599], ["O", 0.8892, 0.3324, 0.7938], ["O", 0.3448, 0.4971, 0.7871], ["O", 0.8274, 0.1619, 0.9599], ["O", 0.306, 0.8104, 0.9051], ["O", 0.3846, 0.0358, 0.7195], ["O", 0.6631, 0.1132, 0.7597], ["Lu", 0.518, 0.6436, 0.6946], ["O", 0.6613, 0.3609, 0.8466], ["O", 0.9947, 0.5215, 0.6647], ["O", 0.3446, 0.6674, 0.8399], ["Lu", 0.9819, 0.335, 0.8761], ["Lu", 0.1804, 0.992, 0.6968], ["O", 0.8028, 0.3085, 0.9029], ["O", 0.3123, 0.4756, 0.7226], ["O", 0.8518, 0.6683, 0.8365], ["Sc", 0.688, 0.5388, 0.7581], ["O", 0.0182, 0.8885, 0.785], ["O", 0.5013, 0.8008, 0.7843], ["O", 0.0096, 0.4961, 0.8428], ["Sc", 0.5194, 0.6628, 0.8134], ["O", 0.6548, 0.4981, 0.9082], ["O", 0.0866, 0.2446, 0.7776], ["Lu", 0.1383, 0.6914, 0.8696], ["O", 0.3429, 0.6817, 0.9597], ["O", 0.1572, 0.0188, 0.904], ["O", 0.9346, 0.4189, 0.7204], ["O", 0.8783, 0.5668, 0.7667], ["Sc", 0.8505, 0.8292, 0.8137], ["Lu", 0.4798, 0.3332, 0.8232], ["Sc", 0.2691, 0.3189, 0.7615], ["O", 0.4986, 0.9983, 0.9565], ["O", 0.6477, 0.8307, 0.9589], ["Sc", 0.6609, 0.9265, 0.7517], ["O", 0.2964, 0.9346, 0.7798], ["Lu", 0.8463, 0.8316, 0.6947], ["Sc", 0.6744, 0.1556, 0.935], ["O", 0.8436, 0.6711, 0.6659], ["O", 0.1797, 0.6347, 0.7857], ["O", 0.1577, 0.5219, 0.8964], ["O", 0.2056, 0.6961, 0.7245], ["Lu", 0.6953, 0.6276, 0.8693], ["O", 0.688, 0.8045, 0.842], ["Lu", 0.4931, 0.8253, 0.9274], ["Lu", 0.7917, 0.9694, 0.8761], ["Lu", 0.3704, 0.849, 0.8144], ["O", 0.6685, 0.8077, 0.6676], ["O", 0.6622, 0.3225, 0.958], ["Sc", 0.1376, 0.133, 0.8698], ["O", 0.341, 0.2079, 0.7846], ["O", 0.8104, 0.8067, 0.901], ["O", 0.0033, 0.9934, 0.8414], ["Lu", 0.7537, 0.1169, 0.8061], ["O", 0.5059, 0.1646, 0.9073], ["O", 0.4947, 0.5126, 0.8449], ["O", 0.3368, 0.1544, 0.9589], ["O", 0.3378, 0.6635, 0.6691], ["Lu", 0.6518, 0.6648, 0.9373], ["O", 0.3422, 0.1756, 0.6679], ["O", 0.4998, 0.7944, 0.7237], ["O", 0.3119, 0.1743, 0.8469], ["O", 0.5254, 0.0229, 0.6667], ["Lu", 0.4681, 0.1288, 0.7635], ["O", 0.9879, 0.9841, 0.9605], ["Lu", 0.8344, 0.483, 0.8175], ["O", 0.5119, 0.6644, 0.9018], ["O", 0.6848, 0.6305, 0.7186], ["Lu", 0.1225, 0.4329, 0.8087], ["Lu", 0.9927, 0.0318, 0.7556], ["O", 0.1629, 0.3425, 0.8513], ["Lu", 0.1628, 0.6362, 0.937], ["O", 0.1942, 0.1705, 0.7262], ["Lu", 0.3731, 0.8491, 0.6944], ["Lu", 0.3373, 0.5349, 0.8732], ["Lu", 0.991, 0.8422, 0.928], ["Lu", 0.8207, 0.5005, 0.692], ["O", 0.0187, 0.8555, 0.7254], ["O", 0.1581, 0.8269, 0.9567], ["O", 0.6475, 0.3426, 0.7251], ["Lu", 0.4927, 0.3245, 0.9349], ["O", 0.689, 0.3464, 0.6626], ["O", 0.0213, 0.9958, 0.6686], ["O", 0.6481, 0.0088, 0.9012], ["O", 0.6698, 0.6563, 0.7888], ["Sc", 0.8039, 0.3422, 0.7538], ["Lu", 0.8315, 0.4895, 0.9288], ["Lu", 0.1938, 0.0094, 0.8146], ["O", 0.8089, 0.9736, 0.7862], ["O", 0.1651, 0.3356, 0.9589], ["Lu", 0.0032, 0.1623, 0.9417], ["O", 0.9851, 0.1498, 0.8949], ["O", 0.81, 0.1569, 0.8513], ["Lu", 0.336, 0.6482, 0.7554], ["O", 0.5455, 0.0567, 0.824], ["O", 0.2103, 0.856, 0.8389], ["O", 0.21, 0.8553, 0.6677], ["O", 0.4633, 0.4694, 0.6663], ["Lu", 0.1249, 0.506, 0.6955], ["O", 0.9807, 0.4946, 0.9598], ["Lu", 0.6249, 0.1712, 0.8684], ["O", 0.9995, 0.6644, 0.9056], ["O", 0.8329, 0.6646, 0.9575], ["O", 0.5034, 0.4881, 0.9609], ["Lu", 0.3187, 0.9961, 0.9273]]}, "definitions": "The barrier for holes is the channel's valence edge less the insulator's, and that for electrons is the insulator's conduction edge less the channel's. By our own rule, the glass's valence edge passes over one filled level for every 20 anions, which in oxides usually puts it 0.2 to 0.7 eV under the highest, and with nitrogen can put it further. Its conduction edge passes over up to as many empty levels that are spread over fewer than ten atoms.", "run_times": ["r²SCAN and HSE06 on the channel's crystal (4 atoms): 11 s on 16 vCPUs (Intel Xeon).", "melt, quench and vibrations of the glass with PET-MAD, 6 runs (100 atoms): 2,195 to 3,966 s each on 4 vCPUs (AMD EPYC).", "r²SCAN relaxation of the glass in the DFT code, 6 runs (100 atoms): 201 to 616 s each on 16 vCPUs (AMD EPYC, Intel Xeon).", "levels of the glass in the DFT code, once with HSE06 and twice with dielectric-dependent PBE0, 6 runs (100 atoms): 675 to 823 s each on 16 vCPUs (Intel Xeon).", "melt and quench of the insulator on the channel with PET-MAD, 10 runs (277 atoms): 797 to 1,746 s each on 16 vCPUs (AMD EPYC, Intel Xeon).", "r²SCAN relaxation of the stack in the DFT code, 10 runs (367 atoms): 353 to 829 s each on 16 vCPUs (AMD EPYC, Intel Xeon)."]}